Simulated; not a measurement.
{"formula": "Sc6ZrIn", "space_group": "P4/mmm", "property": "Bader charges", "method": {"name": "r²SCAN, with Bader's analysis of the density", "program": "our DFT code", "known_error": "In our tests on over 100 crystals, our DFT code's and VASP's mean charges of an element differed by 0.01 e in the median, and by about 0.3 e at most, in perchlorates, where our DFT code's match a calculation with all the electrons."}, "notes": ["Sites are numbered by element in the order of the structure's list, and are given only where an element's atoms differ by 0.05 e or more.", "A Bader charge is not an oxidation state: in a salt it's usually smaller, and in an alloy it also counts how the atoms share the space.", "Our own script averages the atoms' charges, and gives any maximum of the density on a bond between two like atoms of a non-metal or metalloid to those atoms.", "Electrons between the atoms, as in an electride, count as an atom's unless the density has a maximum there."], "caution": "The crystal's structure or ground state is in some doubt; see the notes after the results.", "values": {"mean_charges_e": {"Sc": 0.79, "Zr": -2.44, "In": -2.31}, "charges_of_unlike_sites_e": {"Sc1": 0.97, "Sc2": 0.19, "Sc3": 0.9}, "mean_basin_volumes_Å3": {"Sc": 17.7, "Zr": 43.9, "In": 40.5}}, "structure": {"cell": {"a": 4.592, "c": 9.037}, "sites": [["Sc", "1a", 0, 0, 0], ["Sc", "1b", 0, 0, 0.5], ["Sc", "4i", 0, 0.5, 0.2498], ["Zr", "1c", 0.5, 0.5, 0], ["In", "1d", 0.5, 0.5, 0.5]], "relaxed_in": "r²SCAN", "starting_structure": "a calculated one from the Alexandria database"}, "ground_state": {"method": "r²SCAN", "program": "our DFT code", "energy_above_hull_meV_per_atom": 52, "magnetic_order": "antiferromagnetic", "kind_of_order_is_decided_in_this_method": false}, "notes_on_the_results": {"notes": ["The remaining notes are on the crystal's structure and ground state.", "The magnetic order is undecided, since the lowest states are too close to rank with confidence. DFT often gives a metal weak moments that the real one lacks, so this one's may not be real."]}, "run_times": {"this_property": ["Our DFT code, r²SCAN single point with Bader charges (16 atoms, 256 k-points, spin-polarised): 1.8 min on 16 vCPUs (AMD EPYC)."]}}